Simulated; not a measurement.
{"series": "a molecule that takes the H off one passivated site (at H150, a dangling bond on Si, backed by two N and one O) in a stack of Si₄O₅N₂ on Si(001), by the molecule", "what_changes": "the molecule", "about": "These values are gathered from the members' own records, and the series may have further members that aren't given here. A pair of members is compared in the methods that have both. The methods disagree on it if two put it in opposite orders, each by more than any stated margin, and it's otherwise too close to tell if one is within that margin. Signs are counted likewise. A percentage is null where the mean size is within the margin. Agreement between methods doesn't show that they're right.", "quantities": [{"quantity": "the barrier from the start, in eV", "methods_and_checks": [{"for": ["HCl", "HF"], "about": "Plane-wave PAW DFT, with waves that fade out about a cutoff of 510 eV and end at 561, the one k-point (¼, ¼, ¼) and 0.01 eV of Gaussian smearing. A learned potential proposed each route, and r²SCAN and HSE06 each relaxed its ends and its elastic band, unless a member's note says otherwise. The other hybrids are single points on HSE06's path, and the other functionals on r²SCAN's. Each member has its own lowest route, so the partner atoms can differ, as well as what the series changes. A route has a start and an end. Each is this route's own local minimum, with the reactants or the products side by side, and their lowest form can lie well under it. A site alone was relaxed once from the clean stack's structure, with no search for lower forms. Against 10 measured activation energies of H₂'s reaction with dangling bonds and of the H's loss, with zero-point terms, HSE06 was 0.35 eV off on average (16% of their size). That missed our marks, but beat predicting no change between like cases. The others' mean misses were: HISS 0.36 eV (17%), r²SCAN 0.39 eV (18%). At the Si and Ge of a channel, its barriers counted from H₂ in the gas were on average 0.33 eV too low (21%), and its energies to free an H atom 0.48 eV too high (18%). Some of the measured barriers count from H₂ dissolved in the oxide, which could move that first error by 0.1 eV (6%) either way. Those are all in Si, SiGe, SiC or SiO₂, and no other material's, passivant's or step's energy was checked."}, {"for": ["H₂", "H₂O", "H₂S", "NH₃"], "about": "Plane-wave PAW DFT, with waves that fade out about a cutoff of 510 eV and end at 561, the one k-point (¼, ¼, ¼) and 0.01 eV of Gaussian smearing. A learned potential proposed each route, and r²SCAN and HSE06 each relaxed its ends and its elastic band, unless a member's note says otherwise. The other hybrids are single points on HSE06's path, and the other functionals on r²SCAN's. Each member has its own lowest route, so the partner atoms can differ, as well as what the series changes. A route has a start and an end. Each is this route's own local minimum, with the reactants or the products side by side, and their lowest form can lie well under it. Against 10 measured activation energies of H₂'s reaction with dangling bonds and of the H's loss, with zero-point terms, HSE06 was 0.35 eV off on average (16% of their size). That missed our marks, but beat predicting no change between like cases. The others' mean misses were: HISS 0.36 eV (17%), r²SCAN 0.39 eV (18%). At the Si and Ge of a channel, its barriers counted from H₂ in the gas were on average 0.33 eV too low (21%), and its energies to free an H atom 0.48 eV too high (18%). Some of the measured barriers count from H₂ dissolved in the oxide, which could move that first error by 0.1 eV (6%) either way. Those are all in Si, SiGe, SiC or SiO₂, and no other material's, passivant's or step's energy was checked."}], "members": [{"member": "HCl", "HSE06": 1.89, "HISS": 2.04, "r²SCAN": 1.79, "r²SCAN+rVV10": 1.76, "RPBE": 1.82}, {"member": "HF", "HSE06": 1.75, "HISS": 1.86, "r²SCAN": 1.62, "r²SCAN+rVV10": 1.61, "RPBE": 1.7}, {"member": "H₂", "HSE06": 2.76, "HISS": 2.92, "r²SCAN": 2.73, "r²SCAN+rVV10": 2.73, "RPBE": 2.71}, {"member": "H₂O", "HSE06": 1.91, "HISS": 2.04, "r²SCAN": 1.83, "r²SCAN+rVV10": 1.81}, {"member": "H₂S", "note": "In HSE06 and r²SCAN the program warned that an end may lie above its minimum, which would make the barrier from it too low. In r²SCAN another route's end, with the products placed otherwise, lies 0.10 eV under this one's, so the barrier from there is that much higher.", "HSE06": 2.3, "HISS": 2.52, "r²SCAN": 2.21, "r²SCAN+rVV10": 2.19, "RPBE": 2.16}, {"member": "NH₃", "note": "In HSE06 and r²SCAN the program warned that an end may lie above its minimum, which would make the barrier from it too low. In HSE06 the path passes a well of at least 1.06 eV, so it is more than one step, and only one of its tops was climbed. In HSE06 the path dips at least 1.06 eV under its start on that side of the top, so the barrier from that dip is higher. In r²SCAN the path passes a well of at least 0.28 eV, so it is more than one step, and only one of its tops was climbed. In r²SCAN the path dips at least 0.28 eV under its start on that side of the top, so the barrier from that dip is higher."}]}, {"quantity": "the reverse barrier, in eV", "methods_and_checks": [{"for": ["HCl", "HF"], "about": "Plane-wave PAW DFT, with waves that fade out about a cutoff of 510 eV and end at 561, the one k-point (¼, ¼, ¼) and 0.01 eV of Gaussian smearing. A learned potential proposed each route, and r²SCAN and HSE06 each relaxed its ends and its elastic band, unless a member's note says otherwise. The other hybrids are single points on HSE06's path, and the other functionals on r²SCAN's. Each member has its own lowest route, so the partner atoms can differ, as well as what the series changes. A route has a start and an end. Each is this route's own local minimum, with the reactants or the products side by side, and their lowest form can lie well under it. A site alone was relaxed once from the clean stack's structure, with no search for lower forms. Against 10 measured activation energies of H₂'s reaction with dangling bonds and of the H's loss, with zero-point terms, HSE06 was 0.35 eV off on average (16% of their size). That missed our marks, but beat predicting no change between like cases. The others' mean misses were: HISS 0.36 eV (17%), r²SCAN 0.39 eV (18%). At the Si and Ge of a channel, its barriers counted from H₂ in the gas were on average 0.33 eV too low (21%), and its energies to free an H atom 0.48 eV too high (18%). Some of the measured barriers count from H₂ dissolved in the oxide, which could move that first error by 0.1 eV (6%) either way. Those are all in Si, SiGe, SiC or SiO₂, and no other material's, passivant's or step's energy was checked."}, {"for": ["H₂", "H₂O", "H₂S", "NH₃"], "about": "Plane-wave PAW DFT, with waves that fade out about a cutoff of 510 eV and end at 561, the one k-point (¼, ¼, ¼) and 0.01 eV of Gaussian smearing. A learned potential proposed each route, and r²SCAN and HSE06 each relaxed its ends and its elastic band, unless a member's note says otherwise. The other hybrids are single points on HSE06's path, and the other functionals on r²SCAN's. Each member has its own lowest route, so the partner atoms can differ, as well as what the series changes. A route has a start and an end. Each is this route's own local minimum, with the reactants or the products side by side, and their lowest form can lie well under it. Against 10 measured activation energies of H₂'s reaction with dangling bonds and of the H's loss, with zero-point terms, HSE06 was 0.35 eV off on average (16% of their size). That missed our marks, but beat predicting no change between like cases. The others' mean misses were: HISS 0.36 eV (17%), r²SCAN 0.39 eV (18%). At the Si and Ge of a channel, its barriers counted from H₂ in the gas were on average 0.33 eV too low (21%), and its energies to free an H atom 0.48 eV too high (18%). Some of the measured barriers count from H₂ dissolved in the oxide, which could move that first error by 0.1 eV (6%) either way. Those are all in Si, SiGe, SiC or SiO₂, and no other material's, passivant's or step's energy was checked."}], "members": [{"member": "HCl", "HSE06": 2.14, "HISS": 2.27, "r²SCAN": 2.08, "r²SCAN+rVV10": 2.06, "RPBE": 2.1}, {"member": "HF", "HSE06": 2.67, "HISS": 2.84, "r²SCAN": 2.68, "r²SCAN+rVV10": 2.67, "RPBE": 2.57}, {"member": "H₂", "HSE06": 2.78, "HISS": 2.94, "r²SCAN": 2.74, "r²SCAN+rVV10": 2.73, "RPBE": 2.78}, {"member": "H₂O", "HISS": 2.62, "r²SCAN+rVV10": 2.41}, {"member": "H₂S", "note": "In HSE06 and r²SCAN the program warned that an end may lie above its minimum, which would make the barrier from it too low. In r²SCAN another route's end, with the products placed otherwise, lies 0.10 eV under this one's, so the barrier from there is that much higher.", "HSE06": 2.04, "HISS": 2.23, "r²SCAN": 1.99, "r²SCAN+rVV10": 1.98, "RPBE": 1.9}, {"member": "NH₃", "note": "In HSE06 and r²SCAN the program warned that an end may lie above its minimum, which would make the barrier from it too low. In HSE06 the path passes a well of at least 1.06 eV, so it is more than one step, and only one of its tops was climbed. In HSE06 the path dips at least 1.06 eV under its start on that side of the top, so the barrier from that dip is higher. In r²SCAN the path passes a well of at least 0.28 eV, so it is more than one step, and only one of its tops was climbed. In r²SCAN the path dips at least 0.28 eV under its start on that side of the top, so the barrier from that dip is higher.", "HSE06": 2.51, "HISS": 2.66, "r²SCAN": 2.55, "r²SCAN+rVV10": 2.55, "RPBE": 2.57}]}, {"quantity": "the reaction energy, in eV", "methods_and_checks": [{"for": ["HCl", "HF"], "about": "Plane-wave PAW DFT, with waves that fade out about a cutoff of 510 eV and end at 561, the one k-point (¼, ¼, ¼) and 0.01 eV of Gaussian smearing. A learned potential proposed each route, and r²SCAN and HSE06 each relaxed its ends and its elastic band, unless a member's note says otherwise. The other hybrids are single points on HSE06's path, and the other functionals on r²SCAN's. Each member has its own lowest route, so the partner atoms can differ, as well as what the series changes. A route has a start and an end. Each is this route's own local minimum, with the reactants or the products side by side, and their lowest form can lie well under it. A site alone was relaxed once from the clean stack's structure, with no search for lower forms. Against 10 measured activation energies of H₂'s reaction with dangling bonds and of the H's loss, with zero-point terms, HSE06 was 0.35 eV off on average (16% of their size). That missed our marks, but beat predicting no change between like cases. The others' mean misses were: HISS 0.36 eV (17%), r²SCAN 0.39 eV (18%). At the Si and Ge of a channel, its barriers counted from H₂ in the gas were on average 0.33 eV too low (21%), and its energies to free an H atom 0.48 eV too high (18%). Some of the measured barriers count from H₂ dissolved in the oxide, which could move that first error by 0.1 eV (6%) either way. Those are all in Si, SiGe, SiC or SiO₂, and no other material's, passivant's or step's energy was checked."}, {"for": ["H₂", "H₂O", "H₂S", "NH₃"], "about": "Plane-wave PAW DFT, with waves that fade out about a cutoff of 510 eV and end at 561, the one k-point (¼, ¼, ¼) and 0.01 eV of Gaussian smearing. A learned potential proposed each route, and r²SCAN and HSE06 each relaxed its ends and its elastic band, unless a member's note says otherwise. The other hybrids are single points on HSE06's path, and the other functionals on r²SCAN's. Each member has its own lowest route, so the partner atoms can differ, as well as what the series changes. A route has a start and an end. Each is this route's own local minimum, with the reactants or the products side by side, and their lowest form can lie well under it. Against 10 measured activation energies of H₂'s reaction with dangling bonds and of the H's loss, with zero-point terms, HSE06 was 0.35 eV off on average (16% of their size). That missed our marks, but beat predicting no change between like cases. The others' mean misses were: HISS 0.36 eV (17%), r²SCAN 0.39 eV (18%). At the Si and Ge of a channel, its barriers counted from H₂ in the gas were on average 0.33 eV too low (21%), and its energies to free an H atom 0.48 eV too high (18%). Some of the measured barriers count from H₂ dissolved in the oxide, which could move that first error by 0.1 eV (6%) either way. Those are all in Si, SiGe, SiC or SiO₂, and no other material's, passivant's or step's energy was checked."}], "members": [{"member": "HCl", "HSE06": -0.25, "HISS": -0.24, "r²SCAN": -0.29, "r²SCAN+rVV10": -0.3, "RPBE": -0.28}, {"member": "HF", "HSE06": -0.93, "HISS": -0.99, "r²SCAN": -1.06, "r²SCAN+rVV10": -1.06, "RPBE": -0.87}, {"member": "H₂", "HSE06": -0.02, "HISS": -0.02, "r²SCAN": -0.01, "r²SCAN+rVV10": 0.0, "RPBE": -0.07}, {"member": "H₂O", "HSE06": -0.52, "HISS": -0.58, "r²SCAN": -0.6, "r²SCAN+rVV10": -0.61, "RPBE": -0.4}, {"member": "H₂S", "note": "In HSE06 and r²SCAN the program warned that an end may lie above its minimum, which would make the barrier from it too low. In r²SCAN another route's end, with the products placed otherwise, lies 0.10 eV under this one's, so the barrier from there is that much higher.", "HSE06": 0.26, "HISS": 0.29, "r²SCAN": 0.22, "r²SCAN+rVV10": 0.21, "RPBE": 0.26}, {"member": "NH₃", "note": "In HSE06 and r²SCAN the program warned that an end may lie above its minimum, which would make the barrier from it too low. In HSE06 the path passes a well of at least 1.06 eV, so it is more than one step, and only one of its tops was climbed. In HSE06 the path dips at least 1.06 eV under its start on that side of the top, so the barrier from that dip is higher. In r²SCAN the path passes a well of at least 0.28 eV, so it is more than one step, and only one of its tops was climbed. In r²SCAN the path dips at least 0.28 eV under its start on that side of the top, so the barrier from that dip is higher.", "HSE06": -0.14, "HISS": -0.14, "r²SCAN": -0.13, "r²SCAN+rVV10": -0.12, "RPBE": -0.21}], "agreement": {"margin": 0.05, "all methods": {"on_each_member's_sign": {"agree": 5, "disagree": 0, "too_close_to_tell": 1}, "on_each_pair's_order": {"agree": 15, "disagree": 0}}, "HISS against HSE06": {"on_each_member's_sign": {"agree": 5, "disagree": 0, "too_close_to_tell": 1}, "on_each_pair's_order": {"agree": 15, "disagree": 0}, "mean_difference": -0.0133, "mean_absolute_difference_as_percent_of_the_mean_size": 7.5, "mean_absolute_difference_in_changes_between_members_as_percent_of_their_mean_size": 8.7}, "r²SCAN against HSE06": {"on_each_member's_sign": {"agree": 5, "disagree": 0, "too_close_to_tell": 1}, "on_each_pair's_order": {"agree": 15, "disagree": 0}, "mean_difference": -0.045, "mean_absolute_difference_as_percent_of_the_mean_size": 14.6, "mean_absolute_difference_in_changes_between_members_as_percent_of_their_mean_size": 12.8}, "r²SCAN+rVV10 against HSE06": {"on_each_member's_sign": {"agree": 5, "disagree": 0, "too_close_to_tell": 1}, "on_each_pair's_order": {"agree": 15, "disagree": 0}, "mean_difference": -0.0467, "mean_absolute_difference_as_percent_of_the_mean_size": 17.0, "mean_absolute_difference_in_changes_between_members_as_percent_of_their_mean_size": 14.3}, "RPBE against HSE06": {"on_each_member's_sign": {"agree": 5, "disagree": 0, "too_close_to_tell": 1}, "on_each_pair's_order": {"agree": 15, "disagree": 0}, "mean_difference": 0.005, "mean_absolute_difference_as_percent_of_the_mean_size": 15.6, "mean_absolute_difference_in_changes_between_members_as_percent_of_their_mean_size": 17.3}}}, {"quantity": "the top's height over the separated reactants, with the site neutral, any molecule in the gas and any carrier at the band edge of Si, in eV", "methods_and_checks": [{"for": ["HCl", "HF"], "about": "Plane-wave PAW DFT, with waves that fade out about a cutoff of 510 eV and end at 561, the one k-point (¼, ¼, ¼) and 0.01 eV of Gaussian smearing. A learned potential proposed each route, and r²SCAN and HSE06 each relaxed its ends and its elastic band, unless a member's note says otherwise. The other hybrids are single points on HSE06's path, and the other functionals on r²SCAN's. Each member has its own lowest route, so the partner atoms can differ, as well as what the series changes. A route has a start and an end. Each is this route's own local minimum, with the reactants or the products side by side, and their lowest form can lie well under it. A site alone was relaxed once from the clean stack's structure, with no search for lower forms. Against 10 measured activation energies of H₂'s reaction with dangling bonds and of the H's loss, with zero-point terms, HSE06 was 0.35 eV off on average (16% of their size). That missed our marks, but beat predicting no change between like cases. The others' mean misses were: HISS 0.36 eV (17%), r²SCAN 0.39 eV (18%). At the Si and Ge of a channel, its barriers counted from H₂ in the gas were on average 0.33 eV too low (21%), and its energies to free an H atom 0.48 eV too high (18%). Some of the measured barriers count from H₂ dissolved in the oxide, which could move that first error by 0.1 eV (6%) either way. Those are all in Si, SiGe, SiC or SiO₂, and no other material's, passivant's or step's energy was checked."}, {"for": ["H₂", "H₂O", "H₂S", "NH₃"], "about": "Plane-wave PAW DFT, with waves that fade out about a cutoff of 510 eV and end at 561, the one k-point (¼, ¼, ¼) and 0.01 eV of Gaussian smearing. A learned potential proposed each route, and r²SCAN and HSE06 each relaxed its ends and its elastic band, unless a member's note says otherwise. The other hybrids are single points on HSE06's path, and the other functionals on r²SCAN's. Each member has its own lowest route, so the partner atoms can differ, as well as what the series changes. A route has a start and an end. Each is this route's own local minimum, with the reactants or the products side by side, and their lowest form can lie well under it. Against 10 measured activation energies of H₂'s reaction with dangling bonds and of the H's loss, with zero-point terms, HSE06 was 0.35 eV off on average (16% of their size). That missed our marks, but beat predicting no change between like cases. The others' mean misses were: HISS 0.36 eV (17%), r²SCAN 0.39 eV (18%). At the Si and Ge of a channel, its barriers counted from H₂ in the gas were on average 0.33 eV too low (21%), and its energies to free an H atom 0.48 eV too high (18%). Some of the measured barriers count from H₂ dissolved in the oxide, which could move that first error by 0.1 eV (6%) either way. Those are all in Si, SiGe, SiC or SiO₂, and no other material's, passivant's or step's energy was checked."}], "members": [{"member": "HCl", "HSE06": 1.93, "HISS": 2.02, "r²SCAN": 1.64, "r²SCAN+rVV10": 1.34, "RPBE": 2.19}, {"member": "HF", "HSE06": 1.51, "HISS": 1.59, "r²SCAN": 1.26, "r²SCAN+rVV10": 1.11, "RPBE": 1.63}, {"member": "H₂", "HISS": 2.93, "r²SCAN": 2.71, "r²SCAN+rVV10": 2.61, "RPBE": 2.9}, {"member": "H₂O", "HSE06": 1.69, "HISS": 1.79, "r²SCAN": 1.45, "r²SCAN+rVV10": 1.24}, {"member": "H₂S", "note": "In HSE06 and r²SCAN the program warned that an end may lie above its minimum, which would make the barrier from it too low. In r²SCAN another route's end, with the products placed otherwise, lies 0.10 eV under this one's, so the barrier from there is that much higher.", "HSE06": 2.48, "HISS": 2.62, "r²SCAN": 2.16, "r²SCAN+rVV10": 1.81, "RPBE": 2.76}, {"member": "NH₃", "note": "In HSE06 and r²SCAN the program warned that an end may lie above its minimum, which would make the barrier from it too low. In HSE06 the path passes a well of at least 1.06 eV, so it is more than one step, and only one of its tops was climbed. In HSE06 the path dips at least 1.06 eV under its start on that side of the top, so the barrier from that dip is higher. In r²SCAN the path passes a well of at least 0.28 eV, so it is more than one step, and only one of its tops was climbed. In r²SCAN the path dips at least 0.28 eV under its start on that side of the top, so the barrier from that dip is higher."}]}, {"quantity": "the reaction energy between the separated reactants and products, in eV", "methods_and_checks": ["Plane-wave PAW DFT, with waves that fade out about a cutoff of 510 eV and end at 561, the one k-point (¼, ¼, ¼) and 0.01 eV of Gaussian smearing. A learned potential proposed each route, and r²SCAN and HSE06 each relaxed its ends and its elastic band, unless a member's note says otherwise. The other hybrids are single points on HSE06's path, and the other functionals on r²SCAN's. Each member has its own lowest route, so the partner atoms can differ, as well as what the series changes. A route has a start and an end. Each is this route's own local minimum, with the reactants or the products side by side, and their lowest form can lie well under it. A site alone was relaxed once from the clean stack's structure, with no search for lower forms. Against 10 measured activation energies of H₂'s reaction with dangling bonds and of the H's loss, with zero-point terms, HSE06 was 0.35 eV off on average (16% of their size). That missed our marks, but beat predicting no change between like cases. The others' mean misses were: HISS 0.36 eV (17%), r²SCAN 0.39 eV (18%). At the Si and Ge of a channel, its barriers counted from H₂ in the gas were on average 0.33 eV too low (21%), and its energies to free an H atom 0.48 eV too high (18%). Some of the measured barriers count from H₂ dissolved in the oxide, which could move that first error by 0.1 eV (6%) either way. Those are all in Si, SiGe, SiC or SiO₂, and no other material's, passivant's or step's energy was checked."], "members": [{"member": "HCl", "HSE06": -0.24, "HISS": -0.27, "r²SCAN": -0.43, "r²SCAN+rVV10": -0.62, "RPBE": -0.08}, {"member": "HF", "HSE06": -1.17, "HISS": -1.25, "r²SCAN": -1.39, "r²SCAN+rVV10": -1.44, "RPBE": -1.03}], "agreement": {"margin": 0.05, "all methods": {"on_each_member's_sign": {"agree": 2, "disagree": 0}, "on_each_pair's_order": {"agree": 1, "disagree": 0}}, "HISS against HSE06": {"on_each_member's_sign": {"agree": 2, "disagree": 0}, "on_each_pair's_order": {"agree": 1, "disagree": 0}, "mean_difference": -0.055, "mean_absolute_difference_as_percent_of_the_mean_size": 7.8, "mean_absolute_difference_in_changes_between_members_as_percent_of_their_mean_size": 5.4}, "r²SCAN against HSE06": {"on_each_member's_sign": {"agree": 2, "disagree": 0}, "on_each_pair's_order": {"agree": 1, "disagree": 0}, "mean_difference": -0.205, "mean_absolute_difference_as_percent_of_the_mean_size": 29.1, "mean_absolute_difference_in_changes_between_members_as_percent_of_their_mean_size": 3.2}, "r²SCAN+rVV10 against HSE06": {"on_each_member's_sign": {"agree": 2, "disagree": 0}, "on_each_pair's_order": {"agree": 1, "disagree": 0}, "mean_difference": -0.325, "mean_absolute_difference_as_percent_of_the_mean_size": 46.1, "mean_absolute_difference_in_changes_between_members_as_percent_of_their_mean_size": 11.8}, "RPBE against HSE06": {"on_each_member's_sign": {"agree": 2, "disagree": 0}, "on_each_pair's_order": {"agree": 1, "disagree": 0}, "mean_difference": 0.15, "mean_absolute_difference_as_percent_of_the_mean_size": 21.3, "mean_absolute_difference_in_changes_between_members_as_percent_of_their_mean_size": 2.2}}}]}